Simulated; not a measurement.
{"formula": "FePd3", "space_group": "Pm-3m", "property": "relaxed structure and ground state", "method": {"name": "optB86b-vdW", "program": "VASP 6.6.1", "in_general": "The crystal is relaxed with density functional theory in VASP, a plane-wave PAW code, using optB86b-vdW, a nonlocal van der Waals functional, with spin. DFT starts from a learned potential's guess (PET-MAD or PET-OMat) where that lies near the starting structure, and from the starting structure too where the guess goes far. A few collinear magnetic orders are tried wherever a moment survives, and the relaxation keeps the starting symmetry unless such an order lowers it. All this is at 0 K, for perfectly ordered crystals, without zero-point energy, spin–orbit coupling or a Hubbard U. VASP gives the energies, forces and stresses, and our own optimiser moves the atoms and the cell, with the stress corrected for the finite cutoff.", "caveats": ["This functional's exchange is a GGA's, which makes a magnetic insulator's gap far too narrow, or closes it. In our test rev-vdW-DF2 gave NiCl₂ 1.0 eV, where HSE06 gave 4.2."]}, "notes": ["This functional's exchange is a GGA's, which makes a magnetic insulator's gap far too narrow, or closes it. In our test rev-vdW-DF2 gave NiCl₂ 1.0 eV, where HSE06 gave 4.2."], "structure": {"cell": {"a": 3.857}, "sites": [["Fe", "1a", 0, 0, 0], ["Pd", "3c", 0, 0.5, 0.5]], "relaxed_in": "optB86b-vdW", "starting_structure": "a calculated one from the Materials Project", "before_relaxation": {"space_group": "Pm-3m", "cell": {"a": 3.865}, "sites": [["Fe", "1a", 0, 0, 0], ["Pd", "3c", 0, 0.5, 0.5]]}}, "values": {"volume_Å3_per_atom": 14.34, "density_g_per_cm3": 10.86, "band_gap_eV": 0.0, "magnetic_order": "ferromagnetic", "net_spin_moment_μB_per_formula_unit": 4.29, "largest_atomic_spin_moment_μB": 3.31}, "notes_on_the_results": {"notes": ["Relaxed FePd₃: space group Pm-3m, 4 atoms in the primitive cell, 14.34 Å³ per atom, 10.86 g/cm³", "Neighbours: Fe has 12 Pd at 2.73 Å [cuboctahedron]. Pd has 4 Fe at 2.73 Å and 8 Pd at 2.73 Å [cuboctahedron]. The shortest Fe–Fe distance is 3.86 Å.", "Elemental Fe couldn't be calculated in optB86b-vdW, so there is no formation energy.", "Magnetism: ferromagnetic, with a net moment of 4.29 μB per formula unit (μ₀M = 0.872 T). The moments within atomic spheres, whose radii are about 0.4 of each atom's shortest bond and so grow with it, are Fe 3.31, Pd 0.35 μB.", "This is the lowest state found from seven collinear starts. On the structure relaxed from parallel spins, rougher runs with fewer k-points give the states these energies in meV per Fe, by the share of Fe–Fe pairs that are opposed: parallel, 0; 1/3 at 3.86 Å, +21; 2/3 at 3.86 Å, +56; 1/6 at 3.86 Å, +56; all at 3.86 Å, +110. With each relaxed and with the full k-points, the best other state lies 46 meV per Fe higher. The list leaves out the state without moments, which lies at +1381.", "Band gap (optB86b-vdW): none, so it is a metal. The density of states at the Fermi level, averaged over about 0.1 eV, is 0.70 per eV per atom. Its spin polarisation is 48%, in favour of the minority spin."]}, "run_times": {"this_calculation": ["VASP, optB86b-vdW single point, 12 runs: from 18 s (4 atoms, 5×5×5 k-mesh, spin-polarised, light settings) to 12 min (8 atoms, 384 k-points, spin-polarised) on 16 vCPUs, summing to 37 min.", "VASP, optB86b-vdW single point (16 atoms, 128 k-points, spin-polarised, light settings): 4.0 min on 32 vCPUs (AMD EPYC).", "The learned potential PET-OMat, finite-difference Hessian to precondition DFT's relaxation, 3 runs: from 9 s to 10 s (both of those: 4 atoms) on 4 vCPUs (AMD EPYC), summing to 28 s.", "VASP, optB86b-vdW relaxation, 4 runs (spin-polarised, 3 steps): from 94 s (4 atoms, 500 k-points) to 16 min (8 atoms, 192 k-points) on 16 vCPUs, summing to 28 min.", "VASP, optB86b-vdW single point with band energies (4 atoms, 2,048 k-points, bands at 85 k-points, spin-polarised): 98 s on 16 vCPUs (Intel Xeon).", "Together these used 20 vCPU-hours."]}}